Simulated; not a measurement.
{"series": "Ions by the loss of X from B(NMe3)X, in the gas", "what_changes": "the ligand X", "about": "These values are gathered from the members' own records, and the series may have further members that aren't given here. A pair of members is compared in the methods that have both. The methods disagree on it if two put it in opposite orders, each by more than any stated margin, and it's otherwise too close to tell if one is within that margin. Signs are counted likewise. A percentage is null where the mean size is within the margin. Agreement between methods doesn't show that they're right.", "quantities": [{"quantity": "the threshold at 0 K of dissociative attachment, with the electron on what is lost, in eV", "methods_and_checks": ["A threshold is the least energy that an electron has to bring for the parts at rest, with no barrier or resonance calculated, and a negative one means that the step gives out energy. Single points in PySCF, in a triple-zeta basis with diffuse functions (quadruple zeta for CCSD(T)), on ωB97X-D3(BJ) structures, with a shared spin–orbit shift and, unless the value is vertical, zero-point energy. A member may never have been made. Each ion has the lowest form that any start reached. Other isomers weren't searched for, and may lie lower. Thresholds of attachment aren't checked against measurements."], "members": [{"member": "e⁻ + BH(NMe3) → B(NMe3) + H⁻ (X = H)", "note": "The methods disagree on the spin of BH(NMe3): the triplet is lower in r²SCAN-D4, by up to 0.16 eV. The relaxed BH(NMe3) is taken as the singlet in every method.", "ωB97M-V": 2.93, "PBE0-D3(BJ)": 2.88, "r²SCAN-D4": 2.77, "B2GP-PLYP-D3(BJ)": 3.06, "CCSD(T)": 2.92}, {"member": "e⁻ + BMe(NMe3) → B(NMe3) + CH3⁻ (X = Me)", "ωB97M-V": 3.6, "PBE0-D3(BJ)": 3.54, "r²SCAN-D4": 3.41, "B2GP-PLYP-D3(BJ)": 3.52, "CCSD(T)": 3.48}, {"member": "e⁻ + BCl(NMe3) → B(NMe3) + Cl⁻ (X = Cl)", "ωB97M-V": 1.36, "PBE0-D3(BJ)": 1.27, "r²SCAN-D4": 1.2, "B2GP-PLYP-D3(BJ)": 1.27, "CCSD(T)": 1.31}], "agreement": {"margin": 0.05, "all methods": {"on_each_member's_sign": {"agree": 3, "disagree": 0}, "on_each_pair's_order": {"agree": 3, "disagree": 0}}, "PBE0-D3(BJ) against ωB97M-V": {"on_each_member's_sign": {"agree": 3, "disagree": 0}, "on_each_pair's_order": {"agree": 3, "disagree": 0}, "mean_difference": -0.0667, "mean_absolute_difference_as_percent_of_the_mean_size": 2.5, "mean_absolute_difference_in_changes_between_members_as_percent_of_their_mean_size": 1.8}, "r²SCAN-D4 against ωB97M-V": {"on_each_member's_sign": {"agree": 3, "disagree": 0}, "on_each_pair's_order": {"agree": 3, "disagree": 0}, "mean_difference": -0.17, "mean_absolute_difference_as_percent_of_the_mean_size": 6.5, "mean_absolute_difference_in_changes_between_members_as_percent_of_their_mean_size": 1.3}, "B2GP-PLYP-D3(BJ) against ωB97M-V": {"on_each_member's_sign": {"agree": 3, "disagree": 0}, "on_each_pair's_order": {"agree": 3, "disagree": 0}, "mean_difference": -0.0133, "mean_absolute_difference_as_percent_of_the_mean_size": 3.8, "mean_absolute_difference_in_changes_between_members_as_percent_of_their_mean_size": 9.8}, "CCSD(T) against ωB97M-V": {"on_each_member's_sign": {"agree": 3, "disagree": 0}, "on_each_pair's_order": {"agree": 3, "disagree": 0}, "mean_difference": -0.06, "mean_absolute_difference_as_percent_of_the_mean_size": 2.3, "mean_absolute_difference_in_changes_between_members_as_percent_of_their_mean_size": 4.9}}}, {"quantity": "the threshold at 0 K of dissociative ionisation, in eV", "methods_and_checks": ["A threshold is the least energy that an electron has to bring for the parts at rest, with no barrier or resonance calculated, and a negative one means that the step gives out energy. Single points in PySCF, in a triple-zeta basis with diffuse functions (quadruple zeta for CCSD(T)), on ωB97X-D3(BJ) structures, with a shared spin–orbit shift and, unless the value is vertical, zero-point energy. A member may never have been made. Each ion has the lowest form that any start reached. Other isomers weren't searched for, and may lie lower. The check that follows covers only the members that are marked as within it. On 16 measured thresholds of dissociative ionisation (of halomethanes, three hydrides and three carbonyls), ωB97M-V is off by a mean of 0.25 eV (2.1%), which passes the limit of 3% that was set beforehand, as do its trends."], "members": [{"member": "e⁻ + BH(NMe3) → B(NMe3)⁺ + H + 2 e⁻ (X = H)", "note": "The methods disagree on the spin of BH(NMe3): the triplet is lower in r²SCAN-D4, by up to 0.16 eV. The relaxed BH(NMe3) is taken as the singlet in every method.", "ωB97M-V": 8.74, "PBE0-D3(BJ)": 8.81, "r²SCAN-D4": 8.9, "B2GP-PLYP-D3(BJ)": 8.72, "CCSD(T)": 8.75}, {"member": "e⁻ + BMe(NMe3) → B(NMe3)⁺ + CH3 + 2 e⁻ (X = Me)", "ωB97M-V": 8.7, "PBE0-D3(BJ)": 8.81, "r²SCAN-D4": 8.73, "B2GP-PLYP-D3(BJ)": 8.63, "CCSD(T)": 8.64}, {"member": "e⁻ + BCl(NMe3) → B(NMe3)⁺ + Cl + 2 e⁻ (X = Cl)", "ωB97M-V": 10.0, "PBE0-D3(BJ)": 10.13, "r²SCAN-D4": 10.22, "B2GP-PLYP-D3(BJ)": 9.94, "CCSD(T)": 9.95}], "agreement": {"margin": 0.05, "all methods": {"on_each_member's_sign": {"agree": 3, "disagree": 0}, "on_each_pair's_order": {"agree": 2, "disagree": 0, "too_close_to_tell": 1}}, "PBE0-D3(BJ) against ωB97M-V": {"on_each_member's_sign": {"agree": 3, "disagree": 0}, "on_each_pair's_order": {"agree": 2, "disagree": 0, "too_close_to_tell": 1}, "mean_difference": 0.103, "mean_absolute_difference_as_percent_of_the_mean_size": 1.1, "mean_absolute_difference_in_changes_between_members_as_percent_of_their_mean_size": 4.6}, "r²SCAN-D4 against ωB97M-V": {"on_each_member's_sign": {"agree": 3, "disagree": 0}, "on_each_pair's_order": {"agree": 2, "disagree": 0, "too_close_to_tell": 1}, "mean_difference": 0.137, "mean_absolute_difference_as_percent_of_the_mean_size": 1.5, "mean_absolute_difference_in_changes_between_members_as_percent_of_their_mean_size": 14.6}, "B2GP-PLYP-D3(BJ) against ωB97M-V": {"on_each_member's_sign": {"agree": 3, "disagree": 0}, "on_each_pair's_order": {"agree": 2, "disagree": 0, "too_close_to_tell": 1}, "mean_difference": -0.05, "mean_absolute_difference_as_percent_of_the_mean_size": 0.5, "mean_absolute_difference_in_changes_between_members_as_percent_of_their_mean_size": 3.8}, "CCSD(T) against ωB97M-V": {"on_each_member's_sign": {"agree": 3, "disagree": 0}, "on_each_pair's_order": {"agree": 2, "disagree": 0, "too_close_to_tell": 1}, "mean_difference": -0.0333, "mean_absolute_difference_as_percent_of_the_mean_size": 0.4, "mean_absolute_difference_in_changes_between_members_as_percent_of_their_mean_size": 5.4}}}]}